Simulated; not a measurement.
{"material": "amorphous Ga₅₃In₂₆Zn₂₁ oxide", "family": "amorphous oxide semiconductors", "design": {"base": "Ga", "second": "Zn", "second_percent": 21, "third": "In", "third_percent": 26, "fourth": null, "fourth_percent": 0}, "nominal_atomic_percent": {"Ga": 22.13, "In": 10.86, "O": 58.25, "Zn": 8.77}, "method": "One cell of this glass, which learned potentials quenched from the melt and DFT then relaxed. One cell's values scatter about the glass's. Springs kept the hot anions from pairing. So fast a quench leaves more disorder than a real glass has, and the composition may really crystallise or unmix. VASP then calculated the cells in r²SCAN+rVV10 at one k-point, without spin. A cell counts as relaxed if no force is over 0.15 eV/Å. A learned potential proposes how the ions follow a strain or a field, and directions in which it slides are pinned. That can leave one cell's modulus a fifth too high. The moduli are Voigt's averages, an upper bound. Neighbours are counted within 1.32 times the cation's usual distance to its three nearest anions, and their means are over the cations. The mean bond length averages each kind of bond's median. The formation energy is from the elements' crystals and molecules, whose runs had their own cutoff and k-meshes, with no correction. The electrons' responses are plain r²SCAN's. ε∞ is from our DFT code, by perturbation theory on a 3×3×3 mesh, with the cells as VASP had relaxed them. The ions' part of κ is VASP's, with Born charges from a finite field at one k-point. The spectrum is VASP's, of independent electrons on a 3×3×3 mesh, with the empty bands raised by HSE06's shift. Tauc's line is fitted where α is 30,000 to 200,000 per cm, and no gap is given where it ends well below the cells' lowest transitions. The index is at 633 nm, from our DFT code's ε∞, with that spectrum's dispersion.", "check_against_measurements": {"summary": "Against measurements on dense films and bulk glasses of oxides and oxynitrides, this method's mean error, and its root-mean-square error in a change, were: density 1% low and 5% (45 cases); Young's modulus 18% low and 21% (29 cases); index 1% high and 3% (34 cases); dielectric constant κ 3% low and 37% (76 cases); Tauc gap 13% low and 23% (31 cases, and 1 with no value). Over amorphous materials of all sorts, they were 1% high and 2% for 50 bond lengths, and 1% high and 13% for 53 coordination numbers. No formation energy or thermal conductivity was compared. Those cases had ε∞ from VASP's finite field at one k-point, so the index and κ with our DFT code's ε∞ haven't been compared with measurements.", "properties": {"density": {"bar": "met", "least_change_taken_as_resolved": "12%"}, "Young's modulus": {"bar": "missed, with an error in a change of 21% (23% among films), against a bar of 11% and 64% for predicting no change", "least_change_taken_as_resolved": "26%"}, "refractive index": {"bar": "missed, with an error in a change of 4.1% among films, against a bar of 3.5% and 19% for predicting no change", "least_change_taken_as_resolved": "7%"}, "dielectric constant κ": {"bar": "missed, with an error in a change of 37% (45% among films), against a bar of 15% and 90% for predicting no change", "least_change_taken_as_resolved": "57%"}, "mean bond length": {"bar": "missed, with an error in a change of 2.7% among films, against a bar of 2% and 22% for predicting no change", "least_change_taken_as_resolved": "4%"}, "mean coordination number": {"bar": "missed, with an error in a change of 13% (15% among films), against a bar of 10% and 69% for predicting no change", "least_change_taken_as_resolved": "17%"}}}, "atoms_in_the_cell": {"Ga": 21, "In": 11, "O": 57, "Zn": 9}, "density_g_per_cm3": 5.663, "youngs_modulus_gpa": 99.31, "mean_coordination": 4.78, "mean_bond_length_angstrom": 1.991, "formation_energy_ev_per_atom": -1.851, "static_dielectric_constant": 13.041, "refractive_index": 2.008, "bulk_modulus_gpa": 99.091, "shear_modulus_gpa": 37.251, "electronic_dielectric_constant": 3.868, "hse06_gap_between_levels_at_gamma_ev": 2.694, "failures": [], "structure_from_the_learned_potential": {"cubic_cell_side_angstrom": 10.761, "positions_angstrom": {"Ga": [[3.614, 7.022, 6.958], [8.819, 9.691, 2.605], [1.291, 6.209, 5.084], [5.151, 5.423, 0.769], [9.353, 4.596, 4.768], [6.649, 2.621, 0.125], [5.587, 10.742, 9.093], [3.492, 10.283, 7.153], [1.143, 8.655, 3.271], [1.633, 3.166, 8.207], [7.405, 6.461, 3.074], [6.614, 10.703, 6.017], [5.697, 5.412, 8.126], [2.529, 0.381, 1.892], [3.912, 10.743, 4.246], [7.966, 5.672, 10.57], [9.172, 1.307, 4.976], [4.59, 5.278, 4.556], [8.777, 5.73, 7.351], [2.663, 5.861, 2.228], [1.082, 2.755, 1.62]], "In": [[0.539, 9.025, 0.269], [7.76, 2.831, 7.758], [8.772, 8.646, 8.849], [0.026, 0.384, 7.713], [4.968, 2.868, 2.683], [0.771, 8.142, 7.509], [9.932, 3.529, 10.058], [1.288, 2.636, 4.92], [9.028, 8.416, 5.302], [4.262, 2.644, 6.691], [3.632, 8.331, 10.385]], "O": [[4.423, 4.899, 2.599], [6.691, 6.372, 1.414], [7.864, 1.254, 6.305], [3.61, 6.483, 0.719], [0.459, 4.643, 4.652], [8.813, 5.242, 3.086], [10.626, 9.559, 2.177], [6.758, 1.971, 1.997], [8.362, 7.561, 10.535], [5.808, 3.546, 7.832], [5.993, 6.546, 4.269], [1.855, 6.543, 6.834], [9.763, 9.362, 7.098], [4.573, 5.556, 6.452], [6.875, 9.456, 9.006], [2.528, 9.847, 3.405], [0.01, 2.233, 8.516], [6.133, 5.531, 9.93], [3.297, 0.839, 5.742], [5.664, 10.238, 4.452], [2.259, 3.509, 6.481], [0.526, 7.96, 4.864], [5.235, 9.184, 0.784], [8.26, 8.075, 3.312], [1.128, 4.355, 9.479], [8.843, 10.403, 4.294], [7.1, 6.51, 7.572], [7.095, 8.921, 6.221], [4.79, 3.38, 4.729], [10.122, 2.264, 0.993], [0.023, 1.273, 5.814], [2.898, 6.181, 4.14], [1.175, 7.163, 2.146], [10.082, 10.163, 9.719], [1.548, 1.741, 3.106], [1.474, 7.804, 9.622], [7.91, 10.295, 1.175], [4.007, 9.829, 8.893], [8.545, 4.612, 8.901], [9.915, 5.509, 0.266], [4.234, 0.886, 2.594], [7.975, 1.878, 9.644], [9.992, 6.908, 8.28], [2.386, 9.733, 0.708], [4.963, 3.511, 0.514], [9.269, 2.792, 3.945], [7.869, 3.938, 0.631], [8.768, 4.039, 6.417], [5.387, 0.582, 7.286], [1.691, 9.963, 7.444], [4.495, 7.112, 8.578], [1.363, 4.522, 1.929], [9.232, 6.381, 5.635], [4.094, 8.668, 6.202], [3.174, 2.176, 8.502], [5.46, 1.152, 10.454], [2.275, 1.769, 0.637]], "Zn": [[5.665, 8.295, 4.913], [9.044, 0.69, 0.047], [3.752, 2.277, 10.29], [6.064, 8.142, 7.809], [8.532, 3.084, 2.223], [0.504, 6.125, 9.732], [6.832, 8.332, 0.51], [10.51, 5.712, 2.071], [5.906, 0.122, 1.488]]}}, "structure_relaxed_by_dft": {"cubic_cell_side_angstrom": 10.742, "positions_angstrom": {"Ga": [[3.596, 7.003, 6.954], [8.784, 9.695, 2.607], [1.272, 6.19, 5.091], [5.134, 5.43, 0.754], [9.341, 4.579, 4.751], [6.629, 2.62, 0.125], [5.612, 0.011, 9.06], [3.485, 10.285, 7.141], [1.13, 8.648, 3.276], [1.629, 3.148, 8.191], [7.391, 6.461, 3.062], [6.632, 10.696, 5.972], [5.696, 5.413, 8.108], [2.508, 0.366, 1.865], [3.902, 10.731, 4.224], [7.966, 5.68, 10.566], [9.198, 1.307, 4.986], [4.579, 5.272, 4.544], [8.759, 5.722, 7.33], [2.653, 5.869, 2.22], [1.074, 2.745, 1.614]], "In": [[0.506, 8.931, 0.295], [7.751, 2.82, 7.755], [8.756, 8.611, 8.823], [0.019, 0.382, 7.734], [4.941, 2.865, 2.669], [0.771, 8.136, 7.485], [9.916, 3.526, 10.055], [1.339, 2.613, 4.914], [9.012, 8.405, 5.305], [4.265, 2.647, 6.684], [3.617, 8.332, 10.364]], "O": [[4.412, 4.9, 2.591], [6.683, 6.369, 1.398], [7.891, 1.248, 6.322], [3.584, 6.48, 0.698], [0.468, 4.607, 4.661], [8.794, 5.23, 3.071], [10.596, 9.564, 2.184], [6.74, 1.979, 2.005], [8.395, 7.571, 10.55], [5.794, 3.536, 7.839], [5.993, 6.526, 4.277], [1.838, 6.51, 6.843], [9.738, 9.358, 7.088], [4.571, 5.539, 6.443], [6.873, 9.428, 9.031], [2.539, 9.808, 3.385], [10.707, 2.258, 8.479], [6.14, 5.521, 9.909], [3.283, 0.862, 5.717], [5.665, 10.228, 4.412], [2.274, 3.534, 6.477], [0.529, 7.962, 4.881], [5.203, 9.139, 0.821], [8.25, 8.068, 3.319], [1.175, 4.317, 9.505], [8.806, 10.393, 4.308], [7.101, 6.543, 7.579], [7.077, 8.907, 6.217], [4.777, 3.367, 4.717], [10.093, 2.239, 0.993], [0.071, 1.264, 5.823], [2.884, 6.192, 4.136], [1.145, 7.17, 2.117], [10.076, 10.125, 9.713], [1.548, 1.717, 3.095], [1.482, 7.787, 9.59], [7.864, 10.282, 1.17], [4.044, 9.8, 8.865], [8.539, 4.601, 8.88], [9.923, 5.503, 0.252], [4.218, 0.892, 2.565], [7.941, 1.851, 9.626], [9.987, 6.889, 8.267], [2.346, 9.709, 0.675], [4.94, 3.513, 0.503], [9.273, 2.779, 3.932], [7.875, 3.927, 0.625], [8.656, 4.045, 6.37], [5.396, 0.599, 7.249], [1.69, 9.958, 7.444], [4.478, 7.088, 8.578], [1.36, 4.514, 1.952], [9.264, 6.373, 5.623], [4.086, 8.653, 6.187], [3.152, 2.105, 8.463], [5.434, 1.147, 10.448], [2.256, 1.764, 0.608]], "Zn": [[5.653, 8.283, 4.901], [9.029, 0.675, 0.04], [3.739, 2.264, 10.253], [6.01, 8.161, 7.804], [8.505, 3.05, 2.224], [0.548, 6.092, 9.693], [6.835, 8.359, 0.487], [10.48, 5.699, 2.07], [5.866, 0.111, 1.5]]}}, "run_times": ["r²SCAN response to a field in our DFT code, 4 runs (98 to 103 atoms): 26 to 32 s each on one H100."]}